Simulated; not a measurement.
{"formula": "HgCd2Te2Se", "space_group": "Cmc2_1", "property": "lattice thermal conductivity", "of": {"temperature_K": 600}, "method": {"name": "the phonons' Boltzmann equation with three-phonon, four-phonon and isotope scattering, and wave-like tunnelling between branches, on forces from r²SCAN+rVV10", "program": "The DFT code, phono3py 4.13 and FourPhonon 1.3, with our own scripts for the force constants", "known_error": "In our tests near 300 K, some in PBEsol, crystals that were too anharmonic for this method or had imaginary modes came out at 0.3 to 4 times the measured value."}, "notes": ["Hg and Cd are ordered here on sites with like surroundings, over which a real sample may mix them at random. The conductivity is the ordered model's. Scattering by disorder is left out, so the disordered alloy's may be several times lower, above all where it mixes unlike masses.", "Wavevectors q are in the reciprocal axes of the conventional cell.", "The values leave out spin–orbit coupling.", "The remaining notes are on the crystal's structure and ground state.", "Without spin–orbit coupling, a narrow gap in r²SCAN+rVV10 of a compound of Sb, Te, Hg or Tl can be too wide as well as too narrow.", "With spin–orbit coupling a gap in r²SCAN+rVV10 is usually too narrow, so it needn't be nearer the real one than the gap without."], "caution": "Some of these results are doubtful; see the notes after them.", "structure": {"cell": {"a": 13.528, "b": 7.801, "c": 7.404}, "sites": [["Hg", "4a", 0, 0.1631, 0], ["Cd", "8b", 0.158, 0.3232, 0.4751], ["Te", "8b", 0.1656, 0.3336, 0.8561], ["Se", "4a", 0, 0.1575, 0.361]], "relaxed_in": "r²SCAN+rVV10", "starting_structure": "a calculated one from the Alexandria database"}, "values": {"conductivity_W_per_m_K": null}, "ground_state": {"method": "r²SCAN+rVV10", "program": "dft", "energy_above_hull_meV_per_atom": 35, "magnetic_order": "none"}, "notes_on_the_results": {"notes": ["The conductivity isn't settled, since in displacements as large as thermal motion's at 600 K the cubic forces are 36.0% of the harmonic ones, and we trust force constants of the lattice at rest only up to 30%. The fitted force constants give no imaginary phonon.", "Its phonons' widths are on average 16.3% of their frequencies, counting none as over 100%, where we trust this perturbation theory only up to 8%. Without four-phonon scattering, whose calculated rates are unsure once they are so high, the mean width would be 8.9%. The solution itself came to 0.40 W/(m K), as a mean over directions. That and the figures below may be far off, and count as no values. In our tests, crystals that were too anharmonic mostly came out at 0.4 to 0.9 times their measured conductivities, but CuI at 4 times. The force constants were fitted to the forces in 118 randomly displaced supercells, with Born charges found by perturbation theory with r²SCAN.", "By direction, the solution came to 0.41 W/(m K) along a, 0.37 along b and 0.42 along c.", "The heat capacity is 1.26 MJ/(m³ K). In displacements as large as classical thermal motion's, the cubic forces are 36% of the harmonic ones. The strongest bonds set that figure, which says little of a loosely held atom. Over all the modes, most of which carry little heat, the phonons' widths are on average 16.3% of their frequencies, and would be 8.9% without four-phonon scattering. Four-phonon collisions make 40% of the scattering of those that carry the heat.", "Half of the heat is carried by phonons below 17 cm⁻¹, and nine tenths below 76, in a spectrum that reaches 194 and whose widest gap runs from 109 to 127. Half is carried by free paths of over 6.5 nm, in modes that hold 0.61% of the heat capacity. Half is carried by phonons that are faster than 1.3 km/s, and half by those that live longer than 5.1 ps. These medians follow whichever modes still carry the heat, so more scattering can raise them.", "By frequency, in steps of 10 cm⁻¹ from zero, the shares of the heat are 25, 29, 7, 7, 3, 8, 8, 5 and 4%, with 4% above 90. By branch, counted from the lowest at each wavevector, the first 6 carry 30, 23, 2, 1, 2 and 2%, and the other 30 together 39%.", "These are the 8 modes with the largest shares of the heat on this mesh of 810 wavevectors, each with its number of equivalent wavevectors, its frequency, speed and lifetime, and their joint share: branch 1 at q = (0, 0, 1/9), ×2, 6 cm⁻¹, 1.2 km/s, 130 ps, 3.6%; branch 1 at q = (1/5, 1/9, 1/9), ×8, 11 cm⁻¹, 1.3 km/s, 33 ps, 3.1%; branch 1 at q = (1/5, 0, 0), ×2, 6 cm⁻¹, 1.3 km/s, 89 ps, 3.1%; branch 2 at q = (0, 1/9, 1/9), ×4, 11 cm⁻¹, 1.6 km/s, 34 ps, 3.0%; branch 1 at q = (1/5, 0, 1/9), ×4, 9 cm⁻¹, 1.3 km/s, 49 ps, 2.8%; branch 1 at q = (1/5, 1/9, 0), ×4, 9 cm⁻¹, 1.3 km/s, 45 ps, 2.7%; branch 2 at q = (1/5, 0, 0), ×2, 7 cm⁻¹, 1.4 km/s, 72 ps, 2.6%; branch 1 at q = (0, 1/9, 1/9), ×4, 9 cm⁻¹, 1.2 km/s, 52 ps, 2.6%. The modes nearest Γ also stand for the longer waves that the mesh misses, so their shares, and those of the lowest frequencies, depend on the mesh. The four-phonon rates are sampled at random, so the lifetime and share of a mode that is scattered mostly that way can be far off.", "It would be 84% higher without four-phonon scattering, the same with one isotope of each element, and the same by relaxation times, which treat every collision as resisting the flow. The rise without four-phonon scattering is more than those collisions' share suggests, partly since it rests on modes with little other scattering, which are sampled coarsely. Tunnelling between modes gives 38% of it, or 0.15 W/(m K), which is left out of the shares of the heat above. Our own correction for the longest sound waves, which phono3py's mesh samples poorly, gives 9% of the conductivity. In grains of 100 nm, whose walls scatter every phonon, it is 0.35 W/(m K), or 87% as much. Of the heat in those grains, tunnelling aside, half is carried below 29 cm⁻¹ and nine tenths below 80, and the lowest three branches carry 45%. With the bulk crystal's tunnelling, the conductivity within such a grain is 0.36 W/(m K) along a, 0.32 along b and 0.36 along c. Tunnelling isn't calculated again for the mean values without four-phonon scattering, with one isotope of each element and in grains, but is held at 0.15 W/(m K).", "By the fitted force constants, the lowest optical mode at Γ is 20 cm⁻¹, moving the atoms mostly along b, with 59% of its kinetic energy on Hg, 16% on Cd and 15% on Te; and the lowest mode of the waves that double the cell, at q = (0, 0, 1/2), is 18 cm⁻¹, with 61% of its kinetic energy on Hg, 19% on Te and 12% on Cd. Under 40 cm⁻¹ the fit can be off by tens of cm⁻¹, and can hide a weak instability.", "At 600 K its phonons are strongly damped. Heat then also shifts their frequencies, which is left out, and can change the value by a third or more.", "A separate calculation of its harmonic spectrum, by frozen waves, found no imaginary mode at its own wavevectors."]}, "run_times": {"this_property": ["Drawing of randomly displaced supercells: 1 s on 4 vCPUs (Intel Xeon).", "r²SCAN+rVV10 single point, 122 runs: from 19 s (36 atoms, 9 k-points) to 74 s (60 atoms, 12 k-points) on 16 vCPUs (AMD EPYC), summing to 71 min.", "r²SCAN DFPT permittivity and Born charges with their ground state (12 atoms, 5×5×5 k-mesh, further k-points of its own for the field's response): 9.0 min on 4 vCPUs (Intel Xeon Platinum 8488C).", "phono3py and FourPhonon, phonon Boltzmann transport with three-phonon scattering and randomly sampled four-phonon processes, after a fit of force constants to given forces (12 atoms, 810 three-phonon q-points): 4.0 min on 16 vCPUs (Intel Xeon).", "Together these used 21 vCPU-hours."]}}